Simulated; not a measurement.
{"fragment": "SiCl2OCH(CH3)2", "formula": "SiC3H7OCl2", "face": "C49-TiSi₂(021)", "about": "Part of a network of reactions for the thermal atomic layer deposition of TiSi2 on itself. The slab was cut from the crystal at rev-vdW-DF2's lattice (a = 3.537, b = 13.585, c = 3.572 Å), and is 8.6 Å thick, with its lowest 56% of atoms held and Si outermost. In rev-vdW-DF2 it had the lowest surface energy, by only 0.1%, of 34 endings of 9 low-index faces that aren't polar, each in its smallest cell, at chemical potentials midway between those of the film's equilibria with its two neighbouring solids. In rev-vdW-DF2's tests of this slab with Cl, CO and an adatom, a finer k-mesh than the energies' moved an energy of adsorption by up to 0.010 eV (0.7%), a wider cell (where the site was the same) by 0.01 eV (0.8%), and more held layers by 0.04 eV (3.3%), where the percentages are of those energies' mean size. By rev-vdW-DF2's static energies this ending would take up more Si even at the film's Si-poor limit, so a lone fragment here binds to a face that would probably be partly covered. The solid TiSi2 of a cycle's reactions is the usual form, against which this one's static energy is -0.015 eV an atom in rev-vdW-DF2. The film is taken to be this form of the crystal, though it may grow in another, or be amorphous.", "method": "Plane-wave PAW DFT. rev-vdW-DF2 made the structures and vibrations, from starts that learned potentials proposed, and r²SCAN+rVV10, optB88-vdW and RPBE are single points on those structures. optB88-vdW is close kin to rev-vdW-DF2, so their agreement shows little, and RPBE has no dispersion, so it binds large fragments too weakly. A star marks what is adsorbed. Each fragment is alone in its cell on a clean face, where a film that grows is crowded and rough. Energies are electronic, with no zero-point energy unless they say so. The slab is Ti30Si60, with its lowest 50 atoms held, in a cell of 1.36 nm² by 27.5 Å, with a dipole correction. Its k-mesh is 2×2 shifted for structures and 3×3 for energies, which are extrapolated from a Gaussian smearing of 0.2 eV. Each energy had a search for lower electronic states. rev-vdW-DF2's also tested for a magnet, and the other methods have spin only where it found one. Free molecules and solids were relaxed in rev-vdW-DF2 too, in cells and meshes of their own, and each method has one cutoff for them and the slab. Atoms count as bonded within 1.22 times the sum of their covalent radii plus 0.1 Å, and hollows of different stacking aren't told apart. Wavenumbers are with the slab held still, so by the reduced mass the stretch of a bond to one of its atoms is too low, by up to about half where that atom is much the lighter.", "search": "The learned potential PET-MAD relaxed 112 starts, which were made by docking it at random sites. It then tried 96 changes to the lowest. Another learned potential relaxed 144 more starts. DFT relaxed 5 of the proposed structures.", "known_errors": ["Against 9 binding energies of H, O and small molecules on Ru, Rh and Ir, derived from measurements, the mean absolute error was 0.33 eV (29% of the mean size) in rev-vdW-DF2, 0.49 (43%) in r²SCAN+rVV10, 0.33 (29%) in optB88-vdW and 0.29 (25%) in RPBE. In rev-vdW-DF2, all of them were too strong. RPBE's error is mostly that of NH₃ and two alkanes, which it binds too weakly or not at all. In rev-vdW-DF2, 7 differences between them of over 0.2 eV (0.61 on average) were 25% off, and 100% had the right sign. So rev-vdW-DF2 missed our pass mark (0.2 eV and 25%, with differences under 50% off and 85% right in sign). Trends between faces are barely tested. No measured case had a halogen, a precursor or a large ligand, or was on Mo or a compound.", "A random 75 early fragments were searched again, about three times as hard and from another seed. In rev-vdW-DF2 that found a state over 0.1 eV lower (3% of a mean formation energy) in 6 of them, by at most 0.8 eV. The larger ones among them had had about 50 to 65 starts on PET-MAD, where later ones have 112."], "first_starts_that_became_something_else_on_PET-MAD": {"SiClOCH(CH3)2* + Cl*": 39, "SiOCH(CH3)2* + 2 Cl*": 1}, "formation_energy_eV": {"reaction": "3 CH4(g) + H2O(g) + SiH4(g) + 2 HCl(g) → SiCl2OCH(CH3)2* + 6.5 H2(g)", "rev-vdW-DF2": -1.49, "r²SCAN+rVV10": -1.44, "optB88-vdW": -1.71, "RPBE": 0.61, "range": "2.32 eV, 177% of their mean size (0.27 eV without RPBE)", "signs": "differ, but only by RPBE's"}, "in_rev-vdW-DF2": {"bonded": "Si to 1 Si", "bonds_to_the_slab_Å": {"Si12–Si(s)": [2.31]}, "own_bonds_Å": {"C1–C5": 1.52, "C5–C7": 1.52, "C5–O11": 1.48, "O11–Si12": 1.66, "Si12–Cl13": 2.08, "Si12–Cl14": 2.08}, "bader_charge_e": -0.39, "bader_charges_e": {"C1": 0.02, "C5": 0.41, "C7": 0.02, "O11": -1.36, "Si12": 1.94, "Cl13": -0.74, "Cl14": -0.74}, "work_function_eV": {"clean": 4.95, "with_it": 4.56}, "largest_move_of_a_slab_atom_Å": 0.29, "wavenumbers_cm-1": "22 39 51 57 97 109 116 118 154 201 202 256 273 331 371 423 486 518 526 630 855 903 905 914 1091 1127 1159 1318 1337 1354 1372 1427 1430 1440 1452 2937 2945 2948 3013 3016 3028 3032", "poses_and_their_eV_above_it_on_the_structures_mesh": [["Si to 1 Si", 0.0], ["Si to 1 Si", 0.04], ["O to 1 Si; Si to 1 Si and 1 Ti", 0.17]], "structure_Å": "C1 0.00 0.00 3.49; H2 -0.57 -0.64 4.18; H3 -0.71 0.55 2.85; H4 0.56 0.73 4.09; C5 0.98 -0.80 2.66; H6 1.59 -0.11 2.06; C7 1.91 -1.68 3.49; H8 1.35 -2.32 4.18; H9 2.57 -1.02 4.08; H10 2.54 -2.31 2.84; O11 0.28 -1.60 1.62; Si12 -0.81 -2.84 1.76; Cl13 -2.48 -2.27 2.84; Cl14 -0.03 -4.43 2.84; Si(s) -1.28 -3.38 -0.44"}, "run_times": ["a search for a fragment's poses with the learned potential PET-MAD (104 atoms): 949 s on 16 vCPUs (AMD EPYC).", "relaxations with a learned potential, and not DFT (104 atoms): 35 s on one shared H100.", "rev-vdW-DF2 relaxation of a slab, 6 runs (90 to 104 atoms): 52 to 326 s each on 16 vCPUs (AMD EPYC, Intel Xeon).", "rev-vdW-DF2 single point on a slab, with a search for lower electronic states, 3 runs (90 to 104 atoms): 22 to 345 s each on 16 vCPUs (AMD EPYC).", "r²SCAN+rVV10 single point on a slab, with a search for lower electronic states, 2 runs (90 to 104 atoms): 124 to 180 s each on 16 vCPUs (AMD EPYC).", "optB88-vdW single point on a slab, with a search for lower electronic states, 2 runs (90 to 104 atoms): 68 to 145 s each on 16 vCPUs (Intel Xeon).", "RPBE single point on a slab, with a search for lower electronic states, 2 runs (90 to 104 atoms): 38 to 168 s each on 16 vCPUs (AMD EPYC, Intel Xeon).", "rev-vdW-DF2 force constants of an adsorbate by finite differences in the DFT code, 3 runs (104 atoms): 356 to 1,148 s each on 16 vCPUs (AMD EPYC, Intel Xeon)."]}